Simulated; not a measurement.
{"formula": "K2ZrGe2O7", "space_group": "C2/c", "property": "point defect", "of": {"defect": "Al on Zr's site"}, "method": {"name": "r²SCAN supercell at one k-point, searched from several starting structures in PBEsol, relaxed in VASP, given its energies by single points in our DFT code, corrected for its size, and set against HSE06's band edges", "program": "VASP 6.6.1 for the supercells' structures, with our DFT code for their energies, our DFT code for the band edges and the permittivity, and pydefect 0.10.1 for the correction", "known_error": "Twenty-four acceptors' levels were 0.26 eV from measured ones on average, and mostly too deep, and localised holes were up to 0.8 eV too deep; formation energies were 0.5 eV off for Schottky and Frenkel pairs, nearly all in halides, and a like calculation of neutral oxygen vacancies was 0.8 eV off. All those tests but the oxygen vacancies' had VASP's energies for the supercells, and not our DFT code's. The cells weren't relaxed again in our DFT code, which would usually change the energies only slightly. A capture's relaxation and emission peak are more sensitive to that."}, "notes": ["Charges from +3 to −1 were calculated, in a supercell of 72 atoms whose images lie 9.7 Å apart. There, at one mean-value k-point, away from Γ, VASP relaxed 15 defect structures with PBEsol, and then, with r²SCAN, the best at each charge that the defect held. A relaxation stops, often at its first step in the second functional, once it is predicted to gain under 4 meV more in the first or 8 meV in the second, and that gain is counted. One that runs out of steps may have up to 50 meV left. The size correction (after Kumagai and Oba) uses a static permittivity of 10.4 to 13.9 by axis.", "This Al has no valence electron left to give once the defect's charge is −1, so at +1 the further holes are on the host's atoms. Only the nearest neighbours are listed, so longer bonds may be left out. HSE06 often makes so wide a gap too narrow, by a few tenths of an eV or, in the widest, by over 2 eV, so levels may lie further from one edge or both than is given, and one just inside the true gap may be missed. The edges' error also passes into the formation energies of charged states, and of those with a shallow or localised carrier.", "The remaining notes are on the crystal's structure and ground state.", "The gap in r²SCAN is typically 20 to 30% too narrow, by our tests."], "caution": "Some of these results are doubtful; see the notes after them.", "values": {"host_band_gap_eV": 5.94, "stable_charges": [1, 0, -1], "transition_levels": [{"charges": "+1/0", "above_valence_band_eV": null, "below_conduction_band_eV": null}, {"charges": "0/-1", "above_valence_band_eV": 2.1, "below_conduction_band_eV": 3.84, "kind": "hole localised at the defect"}], "formation_energy_with_fermi_level_at_valence_band_top_eV": {"+1": null, "0": 2.0, "-1": 4.1}, "formation_energy_with_fermi_level_in_mid_gap_eV": 1.13, "growth_for_these_energies": {"favours_the_defect": "most", "chemical_potentials_from_elements_at_0_K_eV": {"Al": -7.0, "Zr": -9.54}, "in_equilibrium_with": ["O₂ gas at 1000 K and 1 bar", "solid K₂Ge₄O₉", "solid K₂GeO₃ (structure by analogy)", "solid KAlGeO₄ from the Materials Project"]}, "unpaired_electrons": {"+1": null, "0": 1, "-1": 0}, "capture_of_a_carrier": {"charge_before": 0, "captures": "electron", "zero_phonon_line_eV": 3.84, "relaxation_energy_eV": 1.44, "mean_phonon_energy_meV": 57, "huang_rhys_factor": 25.4, "classical_barrier_to_nonradiative_capture_eV": 1.0, "emission_peak_if_radiative_eV": 2.4, "emission_width_at_300_K_eV": 0.75}}, "structure": {"cell": {"a": 9.992, "b": 5.56, "c": 12.964, "beta": 105.21}, "sites": [["K", "8f", 0.1502, 0.2088, 0.6795], ["Zr", "4c", 0.25, 0.25, 0], ["Ge", "8f", 0.0363, 0.2811, 0.3781], ["O", "4e", 0, 0.1391, 0.25], ["O", "8f", 0.1221, 0.4488, 0.8716], ["O", "8f", 0.1268, 0.3404, 0.1022], ["O", "8f", 0.1319, 0.0599, 0.4587]], "relaxed_in": "r²SCAN", "starting_structure": "a measured one from the Crystallography Open Database"}, "ground_state": {"method": "r²SCAN", "program": "our DFT code", "energy_above_hull_meV_per_atom": 0, "magnetic_order": "none"}, "notes_on_the_results": {"notes": ["Aligned by the mean electrostatic potential, HSE06's valence-band top lies 0.79 eV below r²SCAN's, and its conduction-band bottom 0.32 eV above r²SCAN's, whose gap is 4.83 eV with the supercell's settings. Unless it is said below, a deep level stays put while those edges move, so its depth changes by that edge's shift.", "The formation energies and levels are from single points in our DFT code with r²SCAN, at the same k-point, on the structures that VASP relaxed: the perfect cell's and the defect's at charges of +2, +1, 0 and −1, and also as the trapped hole distorts it. The elements' energies are our DFT code's too, as the chemical potentials are. The structures, the spins, the orbitals that decide which states count and the relaxation that follows a capture are VASP's. So are r²SCAN's own gap and band edges above, and the energy by which the perfect crystal traps a carrier, which therefore compares only roughly with the energies here.", "The level (+1/0) isn't settled, since if the localised hole comes out too deep, it comes out too near the valence band. At the level (0/−1) the hole is localised on a single O (one with 1 Al, 1 Ge and 2 K neighbours). Its energy is taken from the orbital that it empties, in the distorted cell with that orbital filled, since r²SCAN would spread it out, and moves with the valence-band top from r²SCAN to HSE06.", "At a charge of −1, it has 6 O at 1.94 to 1.97 Å, where Zr had 6 O at 2.08 to 2.12 Å. At a charge of +1, it has 5 O at 1.77 to 2.18 Å, where Zr had 6 O at 2.08 to 2.12 Å (of which 1 O is now 2.88 Å away), and lies 0.4 Å off the site, and one O atom has moved 1.6 Å off its site, and two O have formed a bond of 1.49 Å. At a charge of 0 the defect has the localised hole. 82% of its orbital is on one O. The O's bond to Ge, of 1.73 Å, lengthens by 0.08 Å, its bond to Al, of 1.96 Å, lengthens by 0.51 Å, and its 2 bonds to K, of 2.82 to 3.28 Å, lengthen by between 0.00 and 0.21 Å. The O moves 0.29 Å relative to those neighbours.", "At a charge of 0 the defect can capture an electron from the conduction-band bottom, which frees 3.84 eV. The atoms then move, by 4.3 amu^½ Å in mass-weighted distance, and give 1.44 eV to phonons, so the emission peaks at 2.40 eV. Of that relaxation, 0.42 eV is the correction for the cell's size, mostly for the ions' polarisation beyond it. The motion and its forces are only those within the cell. By the forces that set off that motion, the phonons' mean energy is 57 meV, and so the Huang–Rhys factor is 25. That makes the band 0.67 eV wide at half its height in the cold, and 0.75 eV at 300 K. The two states' parabolas cross 1.00 eV up, which is the classical barrier to capture without light. Any error in HSE06's gap passes into these energies. Stiff modes rule the phonons' mean energy, so the Huang–Rhys factor is a lower bound. The electron is taken from its band's edge, though by this method it first traps itself in this crystal, by 0.70 eV, which would lower the zero-phonon line by as much. In our tests in GaN, this method's emission peaks were 0.15 to 0.9 eV too low.", "By this method a hole also traps itself in the perfect crystal, by 1.11 eV, so no more than the rest of its depth binds it to the defect.", "O₂ is taken as no richer than at 1000 K and 1 bar, and all else is at 0 K. With the Fermi level less than 1.84 eV below the conduction-band bottom its energy is below zero, so it would form until it had pushed the Fermi level back.", "With two or more holes, this defect may have a lower structure than the search found, since two O atoms can then bond, and not every pair was tried. So the values that this is likeliest to change aren't given, and the others are for the structures that were found."]}, "run_times": {"this_property": ["Our DFT code, r²SCAN single point, 7 runs: from 12 s (24 atoms, 32 k-points) to 2.6 min (72 atoms, 1 k-point, spin-polarised, charged cell) on 4 vCPUs, summing to 8.0 min.", "Our DFT code, HSE06 single point with band energies (24 atoms, 15 k-points, bands at 2 k-points): 73 s on 16 vCPUs (Intel Xeon).", "Our DFT code, r²SCAN single point with band energies (24 atoms, 54 k-points, bands at 4 k-points): 30 s on 4 vCPUs (Intel Xeon).", "Our DFT code, r²SCAN DFPT Γ-point phonons, permittivity and Born charges with their ground state (24 atoms, 32 k-points, further k-points of its own for the field's response): 41 s on 16 vCPUs (AMD EPYC).", "pydefect, finite-size charge corrections, 21 runs: 2 to 4 s each on 4 vCPUs, summing to 55 s.", "Our DFT code, r²SCAN single point with band energies (24 atoms, 54 k-points, bands at 13 k-points): 34 s on 4 vCPUs (Intel Xeon).", "Its runs, timed or not, include those on the perfect crystal, and any on an element, but not those behind its hull of competing phases."]}}